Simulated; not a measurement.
{"formula": "FeCmO3", "space_group": "Pnma", "property": "magnetic ordering temperature, exchange couplings and magnons", "method": {"name": "r²SCAN linear response, with a classical Monte Carlo", "program": "The DFT code and UppASD 6.0.2", "known_error": "On insulators it came within a fifth of the measured ordering temperature for 10 of 16 in our first test, but within a quarter for only 3 of 11 in a second, where it gave 0.5 to 5 times the measured one."}, "notes": ["The spins are turned slightly, with all the electrons free to relax, and the energy is mapped on E = −Σ J e·e over pairs of unit vectors, so a positive J favours parallel spins.", "The response is on a k-mesh of 90 points, with 212 empty bands and a smearing of 0.05 eV.", "The response leaves out the U with which the crystal was relaxed.", "The Curie–Weiss temperature is much rougher than an ordering temperature, and can have the wrong sign where couplings compete.", "For Cr, Mn, Fe and Ni, r²SCAN's couplings are about 1.1 to 1.7 times too strong (judging by Alaei et al., arXiv:2504.15764). Classical spins order too low, which partly hides that in the temperature.", "The remaining notes are on the crystal's structure and ground state.", "Nearly all the compounds of Cm from which the hull is built are copies of like elements' compounds, so a missing competing phase is likelier than usual.", "In our tests on oxides, the gap in r²SCAN with a U missed measured ones by 0.5 eV on average, and was about as often too wide as too narrow.", "With spin–orbit coupling a gap in r²SCAN+U is usually too narrow, so it needn't be nearer the real one than the gap without.", "r²SCAN+U can choose the wrong magnetic order, or give one to a crystal that really has none."], "caution": "Some of these results are doubtful; see the notes after them.", "structure": {"cell": {"a": 5.629, "b": 7.763, "c": 5.42}, "sites": [["Fe", "4a", 0, 0, 0], ["Cm", "4c", 0.0571, 0.25, 0.4854], ["O", "4c", 0.4718, 0.25, 0.595], ["O", "8d", 0.2032, 0.55, 0.7023]], "relaxed_in": "r²SCAN+U (U = 2.5 eV on Fe)", "starting_structure": "a guess, made by putting other elements into another crystal's structure, with its cell estimated from like compounds, by learned potentials and a fit to DFT's volumes"}, "values": {"neel_temperature_K": null}, "ground_state": {"method": "r²SCAN+U", "program": "dft", "energy_above_hull_meV_per_atom": 0, "magnetic_order": "antiferromagnetic"}, "notes_on_the_results": {"notes": ["Because of the f moments of Cm, none of the figures below is given as a value.", "In this calculation it is an insulator. Its spins are Fe 4.70 and Cm 6.96 μB, with what they induce around them. Spin–orbit coupling is left out, and the functional describes the f moments of Cm badly, so what follows may be far from the truth.", "The chief couplings in meV, each with the first atom's number of such neighbours and how their spins lie: Fe–Cm −11.1 (2 at 3.16 Å, half opposed), −6.9 (2 at 3.29 Å, half opposed), −4.9 (2 at 3.41 Å, half opposed), −3.8 (2 at 3.69 Å, half opposed); Cm–Cm −2.5 (2 at 3.80 Å, opposed); Fe–Fe −32.5 (2 at 3.88 Å, opposed), −34.5 (4 at 3.91 Å, opposed).", "All of one atom's couplings add up to: Fe +215, Cm +14.1 meV. In such a sum each counts as positive where it favours this order. The model fades them out between 7 and 14 Å, and each sum is of the faded ones, though the chief couplings are given whole. In the model, parallel spins lie 136 meV per spin above this order, with the structure held.", "This order isn't quite stable in the model, but cooling it in UppASD finds nothing that is lower by a thousandth of its energy.", "In a classical Monte Carlo (UppASD) it orders at 544 K, against 822 K in mean field. In two directions or three the order has next to no stiffness against a slow twist, since its couplings are weak there, or cancel. The Monte Carlo's figure then rests on what little holds the order together, and on the shape of the sample that was simulated, so it isn't given as a value. Whether and where the real crystal orders would also depend on quantum fluctuations and on the anisotropy, which is left out. The Curie–Weiss temperature is −467 K for these classical spins.", "Magnons, by UppASD's linear spin-wave theory without anisotropy: their band is 96 meV wide, and long waves travel at 4.9 km/s.", "With the same couplings, quantum spins that all had one S would have mean-field and Curie–Weiss temperatures (S + 1)/S times as large as these classical ones. But the model's moments differ in size, and if the real spins do too, no such factor holds."]}, "run_times": {"this_property": ["r²SCAN single point (20 atoms, 72 k-points, spin-polarised, light settings): 41 s on 16 vCPUs (Intel Xeon).", "r²SCAN single point with exchange couplings (20 atoms, 90 k-points, spin-polarised): 19 min on 16 vCPUs (Intel Xeon).", "UppASD, classical Heisenberg Monte Carlo temperature scan with the model's ground state and spin waves (8 spins and 1,512 couplings per cell, supercells of some thousands of spins): 37 s on 16 vCPUs (Intel Xeon).", "Together these used 5.5 vCPU-hours."]}}